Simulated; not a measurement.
{"molecule": "ZnEt2(thf)", "what": "The cross section and rate for the ionisation of diethyl(tetrahydrofuran)zinc by electrons, with its polarisability, in the gas", "formula": "C8H18OZn", "ligands": {"Et": "ethyl", "thf": "tetrahydrofuran"}, "about": "Each species is calculated as one molecule in vacuum, in its lowest form found. Molecules are chosen to fill series, and some have never been made.", "series": ["The ions of Zn(thf)X2, in the gas", "The ions of ZnEt2L (L neutral), in the gas"], "method": {"structure": "The lowest form found of the neutral, a singlet, from starts that the learned potential OrbMol-v2 proposed. It was relaxed in ωB97X-D3(BJ), in PySCF.", "cross_section": "The binary-encounter-Bethe (BEB) model of Kim and Rudd (Phys. Rev. A 50, 3954), a formula with no fitted constant, on the binding and kinetic energies of Hartree–Fock orbitals from PySCF 2.15.1. Those are in def2-TZVP. The level with the largest share (100%) of the orbital that ωB97X-D3(BJ)'s ion lacks is moved to ωB97M-V's vertical ionisation energy, as is any that lies above that, and the others keep Hartree–Fock's energies, which are often too deep. The rates depend strongly on those levels, so they're rougher than the peak. It's the total over all the ions that a collision gives, but leaves out excitation followed by autoionisation. Orbitals of like energies are listed together. Atoms beyond Ne have that basis uncontracted, and SBKJC core potentials, after Huo and Kim (Chem. Phys. Lett. 319, 576). Ionisation from those cores is left out.", "on_G₀W₀'s_levels": "The same sum, on ωB97X-D3(BJ)'s orbitals in that basis, with their binding energies from PySCF's G₀W₀ (density-fitted, by analytic continuation), and with no level moved. Each estimates a band of the photoelectron spectrum, without spin–orbit coupling, though beyond about 20 eV a real band often breaks up into satellites. Levels that DFT puts deeper than 40 eV only keep DFT's energies, and are marked so. A level's make-up is Löwdin's, in the free atoms' orbitals.", "dipole_and_polarisability": "ωB97M-V without its VV10 term, in PySCF, with all electrons in x2c-TZVPPall and diffuse functions. The polarisability is the electronic part alone, from the dipole in small static fields."}, "checks_against_measurements": ["On 13 measured peak cross sections of main-group molecules (etchants, CO2 and halides of Si, Ga, Ge and Sn), BEB on Hartree–Fock's levels is off by a mean of 1.54 Å² (20.6%), and it misses the limits that were set beforehand (20% in values, 50% in their differences, and 85% of those with the right sign). Its mean signed error is -9.8%, and its largest is 3.71 Å². Its differences between related molecules are 38% off, and 10 of the 11 that are clearly not zero have the right sign. On those 13, BEB on G₀W₀'s levels is off by 22.7%, and misses the limits too. On 7 more (alcohols, oxides of nitrogen and C2H2), which are too few to judge, the two are off by 12.5% and 20.6%, or 16.1% and 19.5% with a rough value for SiMe4.", "The rates, and the cross sections away from the peak, aren't checked.", "On 240 measured photoelectron bands up to 20 eV, of 50 small closed-shell molecules with no metal (matched in order), G₀W₀ is off by a mean of 0.24 eV (1.6%) and at most 1.0 eV, which passes the limit of 3% that was set beforehand. On 58 measured first bands of closed shells, many with heavy atoms, G₀W₀ is off by a mean of 0.15 eV (1.3%) and at most 0.5 eV, which passes the limit of 3% that was set beforehand. Radicals' aren't checked.", "On 16 measured polarisabilities (of hydrides, halides, three metallocenes and OsO4), ωB97M-V is off by a mean of 0.31 Å³ (3.6%), which passes the limit of 6% that was set beforehand, as do its trends. It had no case like this one, so this counts as unchecked."], "vertical_ionisation_energy_eV": {"ωB97M-V": 8.07, "PBE0-D3(BJ)": 7.76, "r²SCAN-D4": 7.63, "B2GP-PLYP-D3(BJ)": 7.94}, "Hartree–Fock_orbitals_[binding_eV,kinetic_eV,electrons]": [[8.7, 33.2, 2, "moved to the ionisation energy"], [10.1, 38.4, 2], [12.2, 46.8, 2], [12.4, 31.5, 4], [12.9, 33.2, 4], [13.2, 30.9, 2], [13.4, 39.2, 2], [13.8, 35.8, 2], [14.2, 43.5, 2], [14.8, 27.3, 2], [14.9, 30.2, 2], [15.2, 30.3, 2], [15.3, 26.3, 2], [15.7, 34.6, 2], [16.4, 35.0, 2], [17.2, 37.4, 2], [18.9, 40.6, 2], [19.1, 55.8, 2], [19.7, 236.0, 2], [20.2, 288.6, 8], [21.6, 44.8, 2], [22.0, 68.0, 2], [22.3, 38.6, 2], [22.8, 42.3, 2], [26.6, 35.2, 4], [27.5, 39.6, 2], [29.1, 40.3, 2], [38.2, 65.9, 2], [104.7, 151.2, 6], [157.0, 79.2, 2], [305.5, 436.0, 16], [560.1, 794.4, 2]], "BEB_cross_section_Å²": {"10 eV": 0.423, "12 eV": 1.06, "15 eV": 3.14, "20 eV": 8.36, "30 eV": 16.4, "50 eV": 23.5, "70 eV": 25.3, "100 eV": 24.9, "200 eV": 20.3, "500 eV": 12.3, "1000 eV": 7.6}, "its_peak": {"eV": 78, "Å²": 25.4}, "BEB_rate_coefficient_for_Maxwellian_electrons_m³_per_s": {"kT = 2 eV": {"value": 6.9e-16, "with_the_methods'_highest_and_lowest_ionisation_energies": [6.9e-16, 8.4e-16]}, "kT = 3 eV": {"value": 4.9e-15, "with_the_methods'_highest_and_lowest_ionisation_energies": [4.9e-15, 5.5e-15]}, "kT = 5 eV": {"value": 3.1e-14, "with_the_methods'_highest_and_lowest_ionisation_energies": [3.1e-14, 3.3e-14]}, "kT = 10 eV": {"value": 1.7e-13, "with_the_methods'_highest_and_lowest_ionisation_energies": [1.7e-13, 1.7e-13]}}, "on_G₀W₀'s_levels": {"G₀W₀_levels_[binding_eV,kinetic_eV,electrons,make-up]": [[8.2, 35.0, 2, "80% C 2p"], [9.6, 50.6, 2, "46% C 2p, 21% Zn 4s"], [10.8, 54.6, 2, "56% O 2p, 20% C 2p"], [11.7, 33.2, 4, "50% C 2p, 47% H 1s"], [12.2, 37.3, 4, "70% C 2p, 25% H 1s"], [12.4, 33.9, 2, "59% C 2p, 36% H 1s"], [12.5, 47.8, 2, "53% C 2p, 23% O 2p"], [12.9, 37.5, 2, "75% C 2p, 20% H 1s"], [13.1, 44.5, 2, "64% C 2p"], [13.9, 40.1, 4, "60% C 2p, 28% H 1s"], [14.2, 48.2, 2, "57% C 2p, 29% H 1s"], [14.3, 40.2, 2, "60% C 2p, 30% H 1s"], [14.6, 46.4, 2, "51% C 2p, 28% H 1s"], [15.0, 57.3, 2, "50% C 2p, 23% H 1s"], [15.5, 242.6, 4, "79% Zn 3d"], [15.5, 274.1, 6, "89% Zn 3d"], [16.0, 72.6, 2, "44% C 2p, 21% H 1s"], [17.1, 35.1, 2, "53% C 2p, 20% O 2p"], [17.6, 34.6, 2, "52% C 2p, 21% H 1s"], [19.2, 35.6, 2, "39% C 2s, 37% H 1s"], [19.4, 41.2, 2, "38% C 2s, 35% H 1s"], [20.1, 39.7, 2, "30% C 2p, 29% C 2s"], [20.4, 40.9, 2, "30% C 2s, 29% C 2p"], [23.2, 35.5, 4, "60% C 2s, 30% H 1s"], [24.2, 40.9, 2, "53% C 2s, 21% H 1s"], [25.3, 41.7, 2, "54% C 2s"], [32.4, 65.4, 2, "56% O 2s"], [89.2, 150.6, 6, "100% Zn 3p", "DFT's"], [136.4, 78.8, 2, "99% Zn 3s", "DFT's"], [279.6, 435.5, 16, "99% C 1s", "DFT's"], [523.7, 793.8, 2, "100% O 1s", "DFT's"]], "BEB_cross_section_Å²": {"10 eV": 0.408, "12 eV": 1.17, "15 eV": 4.0, "20 eV": 9.8, "30 eV": 18.6, "50 eV": 26.1, "70 eV": 28.0, "100 eV": 27.6, "200 eV": 22.6, "500 eV": 13.7, "1000 eV": 8.5}, "its_peak": {"eV": 78, "Å²": 28.1}, "BEB_rate_coefficient_for_Maxwellian_electrons_m³_per_s": {"kT = 2 eV": 7.7e-16, "kT = 3 eV": 5.8e-15, "kT = 5 eV": 3.6e-14, "kT = 10 eV": 1.9e-13}, "agreement": "Its first level, at 8.22 eV, is 2% above ωB97M-V's vertical ionisation energy. Its peak is 11% above that on Hartree–Fock's levels, and its rate at kT = 3 eV is 17% above theirs."}, "in_ωB97M-V": {"dipole_moment_D": 3.37, "mean_polarisability_Å³": 19.1}, "atoms_in_ωB97X-D3(BJ)_Å": "Zn 0.000 0.000 0.000; C 1.413 2.497 -0.744; C 0.074 1.959 -0.216; H 2.257 2.221 -0.089; H 1.424 3.599 -0.837; H 1.650 2.091 -1.742; H -0.165 2.443 0.751; H -0.741 2.272 -0.893; C -1.009 -2.419 1.353; C -0.568 -1.889 -0.022; H -1.877 -1.861 1.745; H -1.301 -3.485 1.331; H -0.212 -2.325 2.110; H 0.247 -2.522 -0.422; H -1.398 -2.009 -0.740; C 2.464 -1.588 3.147; C 1.864 -0.237 3.581; C 2.140 0.653 2.374; O 1.958 -0.222 1.258; C 2.551 -1.481 1.609; H 1.839 -2.435 3.465; H 3.465 -1.736 3.581; H 0.776 -0.325 3.731; H 2.305 0.154 4.509; H 1.450 1.499 2.255; H 3.179 1.035 2.378; H 1.995 -2.263 1.076; H 3.598 -1.489 1.261", "run_times": ["ωB97X-D3(BJ) relaxations of a neutral species, with its vibrations, and its single points in four functionals and with spin–orbit coupling, and its ions at that structure, its Hartree–Fock orbitals and its dipole in small fields, in PySCF (28 atoms): 1,008 s on 16 vCPUs (AMD EPYC).", "ωB97X-D3(BJ) single points of a neutral and its cation, with the neutral's Hartree–Fock orbitals and G0W0 levels, in PySCF (28 atoms): 595 s on 16 vCPUs (AMD EPYC)."]}